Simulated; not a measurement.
{"formula": "NaGdTiO4", "space_group": "Pbcm", "property": "band gap and magnetic moments under pressure", "method": {"name": "r²SCAN, from cells of slightly less and more volume with the shape and atoms relaxed, at 0 K", "program": "dft", "known_error": "In our tests of r²SCAN on nine mostly stiff crystals without moments, the gap's dE/d ln V was on average 1.0 eV from the measured one and its dE/dP 7 meV per GPa, though a soft crystal's error per GPa can be many times that, and those tests say nothing of a magnet's slopes."}, "notes": ["The remaining notes are on the crystal's structure and ground state.", "In a wide-gap oxide of Ti, V, Nb, Ta, Mo or W, the gap in r²SCAN is typically 0 to 15% below the measured edge of absorption, by our tests.", "r²SCAN can choose the wrong magnetic order, or give one to a crystal that really has none."], "structure": {"cell": {"a": 12.571, "b": 5.353, "c": 5.252}, "sites": [["Na", "4d", 0.0854, 0.0016, 0.25], ["Gd", "4d", 0.3929, 0.0203, 0.25], ["Ti", "4d", 0.2329, 0.5073, 0.25], ["O", "4c", 0.2564, 0.25, 0], ["O", "4c", 0.7181, 0.25, 0], ["O", "4d", 0.0951, 0.5399, 0.25], ["O", "4d", 0.4334, 0.4417, 0.25]], "relaxed_in": "r²SCAN", "starting_structure": "a calculated one from the Materials Project"}, "values": {"gap_slope_with_pressure_meV_per_GPa": 24.5, "gap_slope_with_log_volume_eV": -2.89, "least_direct_gap_slope_with_log_volume_eV": -2.89, "log_moment_slope_with_log_volume": 0.01, "hydrostatic_bulk_modulus_GPa": 118}, "ground_state": {"method": "r²SCAN", "program": "dft", "energy_above_hull_meV_per_atom": 13, "band_gap_eV": 3.0, "magnetic_order": "antiferromagnetic"}, "notes_on_the_results": {"notes": ["With 2% less and more volume (steps of 0.02 in ln V), and the shape and atoms relaxed, in the same magnetic order, the pressure changes by +2.48 and −2.26 GPa, which is a bulk modulus of 118 GPa. Each 1% of volume changes a by 0.36%, b by 0.33% and c by 0.31%.", "The r²SCAN gap changes by +56 meV when squeezed and by −60 meV when stretched, so dE/d ln V is −2.89 eV and dE/dP is 24.5 meV per GPa.", "The gap stays direct, so the least direct gap has nearly the same slope.", "The integral of the spin density's size, which is 1.01 μB per atom, changes by −0.02% when squeezed and by +0.02% when stretched, so d ln m/d ln V is 0.01."]}, "run_times": {"this_property": ["r²SCAN relaxation in a fixed cell, 8 runs (28 atoms, 100 k-points, spin-polarised): from 68 s (4 steps) to 2.2 min (6 steps) on 16 vCPUs (AMD EPYC), summing to 13 min.", "r²SCAN single point with band energies, 3 runs (28 atoms, 100 k-points, bands at 33 k-points, spin-polarised): 37 to 44 s each on 16 vCPUs (AMD EPYC), summing to 2.0 min.", "Together these used 3.9 vCPU-hours."]}}